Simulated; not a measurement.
{"formula": "MgPt3O8", "space_group": "R-3m", "property": "relaxed structure and formation energy", "method": {"name": "r²SCAN+rVV10", "program": "our DFT code", "known_error": "On layered crystals in our tests, it missed measured formation enthalpies by 0.08 eV per atom and volumes by 1.9% on average. Its competing phases and elements may have used any of our builds. Put on one zero, their energies agreed within 0.13 meV per atom in nine of ten, but about one magnetic run in fifty ended in another state."}, "notes": ["A learned potential took the relaxation's first steps, and DFT finished it. No distortion of lower symmetry was looked for, except any that an order of spins or orbitals brings, so the crystal may be unstable against one.", "The values with spin–orbit coupling rest on a further run, with no atom moved. All the others leave it out. In our tests on six compounds, our DFT code and VASP differed by 0.01 eV per atom on average in the coupling's effect on the formation energy.", "The hull is built from a list of measured and predicted phases of these elements, in the same method. Most of those were relaxed by a learned potential and then loosely by DFT, which in a few left the potential's cell as it was.", "In our tests the cohesive energies of 22 transition metals missed by 0.4 eV per atom on average, and a compound carries its elements' errors in proportion.", "A label such as O1 counts that element's sites, in the structure's order.", "The formation energy is relative to hcp Mg, fcc Pt and O₂ molecules.", "Our list of phases has no other structure of this formula, so none was compared."], "caution": "Some of these results are doubtful; see the notes after them.", "values": {"formation_energy_eV_per_atom": -0.867, "energy_above_hull_meV_per_atom": 155, "cohesive_energy_eV_per_atom": 4.45, "band_gap_eV": 0.0, "states_at_fermi_level_per_eV_per_atom": 0.11, "unenhanced_sommerfeld_coefficient_mJ_per_K2_per_mol_of_atoms": 0.26, "density_g_per_cm3": 8.8, "volume_Å3_per_atom": 11.6, "magnetic_order": "none", "list_of_orders": [{"order": "parallel spins (0.2 μB on Pt)", "energy_meV_per_magnetic_atom": 0}, {"order": "spins opposed in all of the Pt–Pt pairs at 4.55 Å (0.2 μB on Pt)", "energy_meV_per_magnetic_atom": 4.4}, {"order": "no moments", "energy_meV_per_magnetic_atom": 7.4}], "formation_energy_with_spin_orbit_eV_per_atom": -0.898, "band_gap_with_spin_orbit_eV": 0.0, "states_at_fermi_level_with_spin_orbit_per_eV_per_atom": 0.12, "dimensions_of_bonding": 2, "is_polar": false, "nearest_neighbours_Å": {"Pt–O": 1.97, "Mg–O": 2.1}, "neighbours": {"Mg": "6 O at 2.10 Å [MgO₆ octahedron, angles 78 to 102°]", "Pt": "6 O (4 at 1.97 and 2 at 2.03 Å) [PtO₆ octahedron, angles 79 to 101°]", "O1": "3 Pt at 2.03 Å", "O2": "2 Pt at 1.97 Å and 1 Mg at 2.10 Å"}, "shortest_distances_of_other_pairs_Å": {"Mg–Pt": 3.09, "Pt–Pt": 3.09}, "lowest_mixture_of_other_formulas": [{"formula": "PtO2", "space_group": "Pnnm", "share_of_atoms": 0.625, "formation_energy_eV_per_atom": -0.671, "structure_is_from": "the Materials Project"}, {"formula": "Mg2PtO4", "space_group": "C2", "share_of_atoms": 0.292, "formation_energy_eV_per_atom": -2.045, "structure_is_by_analogy": true}, {"formula": "O2", "space_group": "C2/m", "share_of_atoms": 0.083, "formation_energy_eV_per_atom": -0.068, "structure_is_from": "the Materials Project"}], "energy_above_that_mixture_meV_per_atom": 155}, "structure": {"cell": {"a": 6.172, "c": 12.656}, "sites": [["Mg", "3a", 0, 0, 0], ["Pt", "9e", 0.5, 0, 0], ["O", "6c", 0, 0, 0.2558], ["O", "18h", 0.1576, 0.8424, 0.5924]], "relaxed_in": "r²SCAN+rVV10", "before_relaxation": {"source": "a calculated one from the Alexandria database", "space_group": "R-3m", "cell": {"a": 6.269, "c": 14.294}, "sites": [["Mg", "3a", 0, 0, 0], ["Pt", "9e", 0.5, 0, 0], ["O", "6c", 0, 0, 0.2638], ["O", "18h", 0.1579, 0.8421, 0.6001]]}}, "notes_on_the_results": {"notes": ["The states at the Fermi level are averaged over about 0.1 eV. Its bands overlap so little that this average may be what gives it most of them, so they and the Sommerfeld coefficient are only rough.", "Through its 6 O, Mg shares edges with 6 Pt. Through its 6 O, Pt shares edges with 2 Mg and 4 Pt.", "The strongest bonds, judged by their lengths, form layers, and the shortest contact between those is O–O at 2.88 Å.", "This is the lowest state found from seven collinear starts. The list's distances and energies, per Pt, are from rougher runs with fewer k-points, on the structure relaxed from parallel spins. With the two compared states relaxed and with the full k-points, this state lies 2.6 meV per Pt below parallel spins.", "Any gap is under 0.05 eV, as the valence and conduction bands touch or nearly do.", "With spin–orbit coupling any gap is at most 0.05 eV.", "Its bands, in r²SCAN+rVV10, touch or overlap only slightly, and that functional can close a real gap."]}, "run_times": {"relaxation_and_ground_state": ["The learned potential PET-MAD, first guess at the structure, which DFT may not use (12 atoms): 13 s on 4 vCPUs (Intel Xeon).", "Our DFT code, r²SCAN+rVV10 single point, 6 runs (12 atoms): from 6 s (175 k-points, light settings) to 10 s (175 k-points, spin-polarised, light settings) on 4 vCPUs (AMD EPYC), summing to 54 s.", "Our DFT code, r²SCAN+rVV10 single point, 5 runs (spin-polarised, light settings): from 8 s (12 atoms, 175 k-points) to 21 s (24 atoms, 108 k-points) on 16 vCPUs (AMD EPYC), summing to 63 s.", "Our DFT code, r²SCAN+rVV10 relaxation, 4 runs (12 atoms): from 6 s (7×7×7 k-mesh, 2 steps) to 17 s (7×7×7 k-mesh, spin-polarised, 8 steps) on 16 vCPUs (AMD EPYC), summing to 46 s.", "Our DFT code, r²SCAN+rVV10 single point with band energies, 2 runs (12 atoms, 175 k-points): 7 s (bands at 117 k-points) and 18 s (bands at 598 k-points) on 16 vCPUs (AMD EPYC).", "Our DFT code, r²SCAN+rVV10 single point with band energies, 3 runs (12 atoms, 175 k-points): from 9 s (bands at 27 k-points) to 12 s (bands at 59 k-points) on 4 vCPUs (AMD EPYC), summing to 33 s.", "Our DFT code, r²SCAN+rVV10 single point with density of states (12 atoms, 175 k-points, 1,400-point k-mesh for the density of states): 7 s on 16 vCPUs (AMD EPYC).", "Our DFT code, r²SCAN+rVV10+SOC single point with density of states (12 atoms, 175 k-points, 1,400-point k-mesh for the density of states): 62 s on 16 vCPUs (AMD EPYC).", "Our DFT code, r²SCAN+rVV10+SOC single point with band energies, 2 runs (12 atoms, 175 k-points): 8 s (bands at 9 k-points) and 17 s (with a search for the band edges over many further k-points) on 16 vCPUs (AMD EPYC).", "Together these used 67 vCPU-minutes."]}}